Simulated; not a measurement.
{"formula": "OsAs2", "space_group": "Pnnm", "property": "the gap in a hybrid whose exact exchange follows the crystal's screening at every distance", "method": {"name": "a range-separated dielectric-dependent hybrid, starting from the crystal as relaxed in r²SCAN", "program": "dft", "run_in": "DD-RSH-CAM with spin–orbit coupling", "in_general": "DD-RSH-CAM (Chen et al., 2018, Phys. Rev. Materials 2, 073803) has full exact exchange at short range, and at long range a share 1/ε∞, by r²SCAN. Elements beyond Ni bring spin–orbit coupling, except beside some lanthanides. Zero-point motion is omitted. On 37 semiconductors without O or Cu, at measured cells, its mean error was 0.16 eV, and plain HSE06's 0.22. Many oxides' gaps are 0.5 to 1 eV too wide. The DFT code gives the permittivity, the screening and the levels. Our own scripts fit the range, and find the band edges, taking levels between the k-mesh's points from a like hybrid of shorter range.", "caveats": ["Where a band edge is made of d levels whose shell isn't full, DD-RSH-CAM's gap can be far too wide: by 1 to 3 eV in the monoxides from MnO to NiO (Liu et al., 2020, J. Phys.: Condens. Matter 32, 015502). In our tests it is 0.7 eV too wide in TiO₂, whose shell is empty, and in LiCoO₂, whose cobalt has no moment, it is 6.5 eV where HSE06 gives 4.2."]}, "notes": ["The DFT code calculated the crystal as relaxed in r²SCAN, with no atom moved, and made its orbitals self-consistent in the dielectric-dependent hybrid DD-RSH-CAM. Here its share of exact exchange falls from 100% at short range to 5.6% at long range, and the rest is PBE's. The share is half way down when two electrons are 0.34 Å apart.", "Where a band edge is made of d levels whose shell isn't full, DD-RSH-CAM's gap can be far too wide: by 1 to 3 eV in the monoxides from MnO to NiO (Liu et al., 2020, J. Phys.: Condens. Matter 32, 015502). In our tests it is 0.7 eV too wide in TiO₂, whose shell is empty, and in LiCoO₂, whose cobalt has no moment, it is 6.5 eV where HSE06 gives 4.2."], "structure": {"cell": {"a": 5.42, "b": 6.208, "c": 3.041}, "sites": [["Os", "2a", 0, 0, 0], ["As", "4g", 0.171, 0.3664, 0]], "relaxed_in": "r²SCAN", "starting_structure": "a measured one from the Crystallography Open Database"}, "values": {"band_gap_by_DD-RSH-CAM_in_eV": 1.09, "excess_of_the_least_direct_gap_over_the_band_gap_by_DD-RSH-CAM_in_eV": 0.29, "electronic_permittivity_by_r²SCAN": 17.89, "inverse_range_of_the_screening_in_Å⁻¹": 1.42}, "notes_on_the_results": {"notes": ["The share at long range is the inverse of the electronic permittivity, which by perturbation theory in r²SCAN is 17.9, the mean of the principal values 15.1, 17.7 and 20.9.", "The inverse range, μ = 1.42 Å⁻¹, is fitted to the screening, as calculated at 420 wavevectors in the random-phase approximation on r²SCAN's bands.", "Band gap in DD-RSH-CAM, with spin–orbit coupling: 1.09 eV, indirect, from a point near k = (0, 0.39, 0.17) to a point near k = (0, 0, 0.21). The least direct gap is 1.38 eV, at a point near k = (0.01, 0.25, 0.22). Without the coupling the band gap is 1.17 eV. Here k is in the reciprocal axes of the conventional cell."]}, "run_times": {"this_calculation": ["r²SCAN DFPT permittivity and Born charges with their ground state (6 atoms, 224 k-points, further k-points of its own for the field's response): 44 s on 16 vCPUs (Intel Xeon).", "RPA@r²SCAN dielectric matrix at one q-point with its ground state (6 atoms, 4 k-points, 919 empty bands, 150 eV screening cutoff): 12 s on 16 vCPUs (Intel Xeon).", "DD-RSH-CAM single point (6 atoms, 180 k-points): 28 s on 16 vCPUs (AMD EPYC).", "DD-RSH-CAM's screened stand-in single point with band energies (6 atoms, 180 k-points, bands at 9 k-points): 3.3 min on 16 vCPUs (AMD EPYC).", "r²SCAN+SOC single point with band energies (6 atoms, 108 k-points, with a search for the band edges over many further k-points): 5 s on 16 vCPUs (AMD EPYC).", "DD-RSH-CAM+SOC single point (6 atoms, 180 k-points): 4.0 min on 16 vCPUs (Intel Xeon).", "DD-RSH-CAM's screened stand-in+SOC single point with band energies (6 atoms, 180 k-points, bands at 5 k-points): 6.9 min on 16 vCPUs (AMD EPYC).", "Together these used 4.2 vCPU-hours."]}}